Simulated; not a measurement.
{"formula": "CsRbAu2Hg2", "space_group": "P-3m1", "property": "orbital make-up of the electronic states", "method": {"name": "r²SCAN, with Löwdin's projections of the states", "program": "our DFT code", "known_error": "In our tests on 61 crystals, our DFT code and VASP agreed within 0.05 eV on a centre and 1 point on a share nine times in ten, but another choice of orbitals often changes a share by 10 to 60% of itself, and typically moves a centre by 0.1 eV, or by 0.3 for an early metal's d and 0.7 for a metal's p."}, "notes": ["Our DFT code projects the states on free atoms' orbitals, made orthogonal by Löwdin's method, and our own script averages over energy, so counts and shares are approximate.", "A shell's centre is the mean energy of the middle 80% of its filled states, over all its element's atoms, and its marks are the means around their 10% and 90% points. Its count includes its share of the bonds, so a formally empty shell has one too.", "Energies are from the Fermi level, and states are counted down to −12 eV, or −17 for Cs 5p, Rb 4p and Hg 5d. A shell may have gaps between its marks, so its centre is a mean and needn't be a level. Weight in a distant band can pull a mark far out, and the centre too.", "Densities of states are of both spins, and are converged to about 5%, except beside narrow peaks and in dips. Those at the Fermi level are averaged over about 0.1 eV, so beside a steep edge they take in its tail.", "The empty d shells of Cs and Rb aren't projected on, though those of Ca, Sr and Ba are. So the other atoms' figures take in part of that weight, and can read up to about a fifth higher than they would beside one of those three."], "caution": "Some of these results are doubtful; see the notes after them.", "values": {"filled_shells": {"Cs 5p": {"electrons_per_atom": 6.0, "centre_eV": -9.99, "lower_mark_eV": -10.1, "upper_mark_eV": -9.6}, "Rb 4p": {"electrons_per_atom": 6.0, "centre_eV": -12.36, "lower_mark_eV": -12.4, "upper_mark_eV": -12.3}, "Au 5d": {"electrons_per_atom": 9.9, "centre_eV": -3.95, "lower_mark_eV": -4.8, "upper_mark_eV": -3.6}, "Hg 5d": {"electrons_per_atom": 10.0, "centre_eV": -7.64, "lower_mark_eV": -7.8, "upper_mark_eV": -7.3}}, "states_at_the_fermi_level_per_eV_per_atom": 0.26, "mean_states_per_eV_per_atom_in_ranges_from_the_fermi_level": {"−1.5 to 0 eV": 0.18, "−0.3 to 0 eV": 0.23, "0 to 0.3 eV": 0.29, "0 to 1.5 eV": 0.54}, "shares_at_the_fermi_level_percent": {"Au 5d": 3, "Hg 5d": 1, "the rest": 96}, "states_at_the_fermi_level_per_eV_per_atom_of_its_element": {"Au 5d": 0.023, "Hg 5d": 0.005}}, "structure": {"cell": {"a": 4.969, "c": 9.542}, "sites": [["Cs", "1a", 0, 0, 0], ["Rb", "1b", 0, 0, 0.5], ["Au", "2d", "1/3", "2/3", 0.2651], ["Hg", "2d", "1/3", "2/3", 0.7355]], "relaxed_in": "r²SCAN", "starting_structure": "a calculated one from the Alexandria database"}, "ground_state": {"method": "r²SCAN", "program": "our DFT code", "energy_above_hull_meV_per_atom": 9, "magnetic_order": "none"}, "notes_on_the_results": {"notes": ["Within 1.5 eV of the Fermi level the density of states, per eV and atom and averaged over about 0.1 eV, is highest (0.82) at +1.35 eV. Within 1.5 eV of the Fermi level it is lowest (0.15) at −1.20 eV.", "The rest of the states lies in shells that aren't named, such as most elements' outer s, or in no orbital, as between the atoms. At the Fermi level it is so large that the named shells are a poor description. Most metals' empty p shells aren't projected on, so their neighbours' counts and shares take in part of that weight.", "These states are calculated without spin–orbit coupling, which would split Au 5d, Cs 5p, Hg 5d and Rb 4p."]}, "run_times": {"this_property": ["Our DFT code, r²SCAN single point with density of states (6 atoms, 256 k-points, 1,575-point k-mesh for the density of states): 14 s on 16 vCPUs (Intel Xeon)."]}}